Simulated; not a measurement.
{"property": "core-level binding energies and their shifts (XPS)", "surface": "α-cristobalite SiO₂(101) with 4.9 Si–CH₃ per nm²", "species": "The face's own top atoms, with nothing added.", "structure_from": "r²SCAN+rVV10 in our DFT code relaxed it.", "series": ["Core levels of α-cristobalite SiO₂(101), changing how the surface is ended"], "slab": "The slab was cut from the bulk crystal, with two sheets of tetrahedra. Its lowest layers are held at the bulk's places, and their cut bonds are capped with H. Its top was annealed with the learned potential PET-MAD-S 1.6, and r²SCAN+rVV10 then chose among several forms. Here its cell has 56 O, 32 Si, 32 H and 8 C in all, on 1.63 nm².", "definition": "A binding energy is the energy that takes one electron out of that atom's core shell, with the other electrons relaxed and the nuclei held, as in the main line of an X-ray photoelectron spectrum (XPS). It counts from the clean face's vacuum level, with the substrate's own lines held where they are on the clean face, as spectra are aligned in practice. A measured spectrum counts from the sample's Fermi level, and so lies several eV lower, so it's the distances between the lines here, the substrate's included, that compare with one. A shift is this line less the other, so that a positive one is a higher binding energy. Its initial-state part is the change in the depth of the shell's Kohn–Sham level without a hole, and its final-state part is the rest, which is negative where the hole is better screened. Satellites, multiplets and vibrations are left out.", "method": "Plane-wave PAW DFT in VASP 6.6.1, in r²SCAN, HSE06 and PBEsol, all on that one structure, with a cutoff of 450 eV, real-space projectors, Gaussian smearing of 0.05 eV, the Γ point, and the Coulomb kernel cut off across the vacuum. The PAW files are O, Si_GW, H and C. Each energy is the difference of two self-consistent total energies, with and without the hole (ΔSCF). The hole is spherical and has no spin, and the rest of the core is frozen. The runs have no spin. The electron leaves the slab. Our own classical correction turns the thin slab, with a hole in every cell, into a thick solid with one hole. It treats the hole as a charge in a layered dielectric (after Komsa and Pasquarello, Phys. Rev. Lett. 110, 095505, 2013), whose permittivity is the slab's own answer to a field in r²SCAN. With a hole the bands' fillings are held, with few or no empty bands, so VASP's warnings of too few bands and of their order are expected. The energy is minimised until a step gains under 3 meV, or for at most 16 steps (twice, if those still gain over 30), in PBEsol from the ground state's orbitals, and then in each other functional from the last one's. That aims at the state which grows out of the ground state, though where the hole pulls an empty level down, electrons can drift into it. Charges are Bader's, from critic2, and count the hole's own. They're only a rough guide to a shift, since a hole makes its atom's basin swell, and the border between two atoms of one element moves easily. A bond here is a distance within about 0.4 Å of the sum of two covalent radii.", "scale": "The calculation gives only differences, so each functional is made to match one measured line of each element, which no shift depends on: C 1s at 290.84 eV in CH4 gas (as given by Wang and Chong, 2025); Si 2p3/2 at 107.1 eV in SiH4 gas (our estimate from the 107.3 eV that Ozaki et al., 2016 give for Si 2p, which we take for the doublet's centre); O 1s at 539.9 eV in H2O gas (as given by Ozaki et al., 2016).", "known_errors": "Our lab check was on OH, water and small molecules on oxides, half of them on TiO₂. r²SCAN missed 14 measured shifts between two lines of one element in one sample by 0.30 eV on average, or 11% of their mean size (HSE06 by 0.31 eV and PBEsol by 0.29 eV), and by 1.1 at most, and had the right sign in 14 of the 14 of 0.2 eV or more. It missed 4 distances between lines of unlike elements by 0.34 eV on average, or 0.16% (HSE06 by 0.26 eV and PBEsol by 0.53 eV), and by 0.5 at most. That met our own marks. It had no case like this one, with such a species on this sort of substrate, so these values' errors may be larger. On the molecules by which we chose the PAW files, r²SCAN's shifts differed on average from those of all-electron PySCF, whose whole core relaxes, by 0.05 eV for C (1%; 10 molecules; 0.03 eV in the final-state part alone), 0.18 eV for Si (7%; 6 molecules; 0.11 eV in the final-state part alone) and 0.03 eV for O (2%; 8 molecules; 0.05 eV in the final-state part alone). In tests on a few insulators and semiconductors, a line moved by 0.03 eV on average and 0.16 at most with the holes twice as far apart, at the same coverage (21 holes, in PBEsol); by 0.03 eV on average and 0.10 at most with a thicker slab (9 holes, in PBEsol); by 0.01 eV on average and 0.08 at most with a finer k-mesh (15 holes, in PBEsol); by 0.03 eV on average and 0.13 at most with a cutoff of 600 eV and exact projectors (9 holes, in r²SCAN). Between our thin slabs of one compound, the distance of the substrate's own lines from each other varies by up to about 0.4 eV (0.7 in SrTiO₃). A line also depends on its structure: bonds 0.02 Å shorter moved one molecule's Hf 4f by 0.22 eV.", "substrate": {"about": "Its own lines are of a hole on one atom near the clean slab's middle, which is only 4 Å under its outermost atoms, moved by their initial-state shifts to the mean of that element's atoms there.", "binding_energy_eV": {"Si 2p3/2": {"r²SCAN": 107.46, "HSE06": 107.46, "PBEsol": 107.22}, "O 1s": {"r²SCAN": 536.82, "HSE06": 536.75, "PBEsol": 536.8}}, "electronic_permittivity_in_the_slab's_middle_in_r²SCAN": 2.2}, "lines": [{"line": "C 1s", "atom": "C1", "which_is": "C bonded to 3 H and Si", "atoms_like_it_with_itself": 4, "bond_lengths_ang": {"H": [1.09, 1.09, 1.09], "Si": [1.84]}, "height_over_the_clean_face's_outermost_heavy_atom_ang": 0.0, "binding_energy_eV": {"r²SCAN": 289.29, "HSE06": 289.31, "PBEsol": 289.31}, "in_r²SCAN": {"bader_charge_without_and_with_the_hole_e": [-0.76, -1.42], "correction_for_the_hole's_images_already_included_eV": 2.05}}, {"line": "Si 2p3/2", "atom": "Si2", "which_is": "Si bonded to 3 O and C", "atoms_like_it_with_itself": 4, "bond_lengths_ang": {"O": [1.62, 1.63, 1.63], "C": [1.84]}, "height_over_the_clean_face's_outermost_heavy_atom_ang": -1.7, "binding_energy_eV": {"r²SCAN": 107.06, "HSE06": 107.06, "PBEsol": 106.88}, "shifts": [{"from": "the substrate's own line", "eV": {"r²SCAN": -0.41, "HSE06": -0.4, "PBEsol": -0.34}, "initial-state_part_in_r²SCAN_eV": -0.4, "final-state_part_in_r²SCAN_eV": -0.01}], "in_r²SCAN": {"bader_charge_without_and_with_the_hole_e": [3.13, 3.03], "correction_for_the_hole's_images_already_included_eV": 1.94}}, {"line": "O 1s", "atom": "O3", "which_is": "O bonded to 2 Si", "atoms_like_it_with_itself": 4, "bond_lengths_ang": {"Si": [1.61, 1.62]}, "height_over_the_clean_face's_outermost_heavy_atom_ang": -1.7, "binding_energy_eV": {"r²SCAN": 536.93, "HSE06": 536.86, "PBEsol": 536.92}, "shifts": [{"from": "the substrate's own line", "eV": {"r²SCAN": 0.11, "HSE06": 0.12, "PBEsol": 0.12}, "initial-state_part_in_r²SCAN_eV": -0.03, "final-state_part_in_r²SCAN_eV": 0.14}], "in_r²SCAN": {"bader_charge_without_and_with_the_hole_e": [-1.62, -0.89], "correction_for_the_hole's_images_already_included_eV": 1.92}}, {"line": "Si 2p3/2", "atom": "Si4", "which_is": "Si bonded to 4 O", "atoms_like_it_with_itself": 4, "bond_lengths_ang": {"O": [1.61, 1.61, 1.61, 1.62]}, "height_over_the_clean_face's_outermost_heavy_atom_ang": -2.8, "binding_energy_eV": {"r²SCAN": 107.51, "HSE06": 107.51, "PBEsol": 107.27}, "why_no_shift": "In this thin slab it's one of the atoms that set the substrate's own line.", "in_r²SCAN": {"bader_charge_without_and_with_the_hole_e": [3.23, 3.51], "correction_for_the_hole's_images_already_included_eV": 1.89}}, {"line": "C 1s", "atom": "C5", "which_is": "C bonded to 3 H and Si", "atoms_like_it_with_itself": 4, "bond_lengths_ang": {"H": [1.09, 1.09, 1.09], "Si": [1.84]}, "height_over_the_clean_face's_outermost_heavy_atom_ang": -0.5, "binding_energy_eV": {"r²SCAN": 289.2, "HSE06": 289.22, "PBEsol": 289.21}, "in_r²SCAN": {"bader_charge_without_and_with_the_hole_e": [-0.79, -1.42], "correction_for_the_hole's_images_already_included_eV": 2.01}}, {"line": "Si 2p3/2", "atom": "Si6", "which_is": "Si bonded to 3 O and C", "atoms_like_it_with_itself": 4, "bond_lengths_ang": {"O": [1.62, 1.63, 1.63], "C": [1.85]}, "height_over_the_clean_face's_outermost_heavy_atom_ang": -2.2, "binding_energy_eV": {"r²SCAN": 107.03, "HSE06": 107.04, "PBEsol": 106.84}, "shifts": [{"from": "the substrate's own line", "eV": {"r²SCAN": -0.43, "HSE06": -0.42, "PBEsol": -0.37}, "initial-state_part_in_r²SCAN_eV": -0.4, "final-state_part_in_r²SCAN_eV": -0.03}], "in_r²SCAN": {"bader_charge_without_and_with_the_hole_e": [3.13, 3.04], "correction_for_the_hole's_images_already_included_eV": 1.91}}, {"line": "O 1s", "atom": "O7", "which_is": "O bonded to 2 Si", "atoms_like_it_with_itself": 8, "bond_lengths_ang": {"Si": [1.62, 1.63]}, "height_over_the_clean_face's_outermost_heavy_atom_ang": -2.4, "binding_energy_eV": {"r²SCAN": 536.92, "HSE06": 536.85, "PBEsol": 536.9}, "shifts": [{"from": "the substrate's own line", "eV": {"r²SCAN": 0.1, "HSE06": 0.1, "PBEsol": 0.1}, "initial-state_part_in_r²SCAN_eV": 0.02, "final-state_part_in_r²SCAN_eV": 0.08}], "in_r²SCAN": {"bader_charge_without_and_with_the_hole_e": [-1.63, -0.91], "correction_for_the_hole's_images_already_included_eV": 1.9}}, {"line": "O 1s", "atom": "O8", "which_is": "O bonded to 2 Si", "atoms_like_it_with_itself": 8, "bond_lengths_ang": {"Si": [1.61, 1.63]}, "height_over_the_clean_face's_outermost_heavy_atom_ang": -2.8, "binding_energy_eV": {"r²SCAN": 536.84, "HSE06": 536.77, "PBEsol": 536.82}, "why_no_shift": "In this thin slab it's one of the atoms that set the substrate's own line.", "in_r²SCAN": {"bader_charge_without_and_with_the_hole_e": [-1.62, -0.91], "correction_for_the_hole's_images_already_included_eV": 1.9}}], "agreement_of_the_functionals": {"shifts_whose_sign_they_agree_on": 3, "shifts_whose_sign_they_disagree_on": 0, "other_shifts_within_0.1_eV_of_zero_in_one_or_more": 1, "their_mean_span": "0.04 eV, or 14% of the shifts' mean size"}, "structure": {"about": "In Å, with z along the outward normal. The atoms with lines are numbered, and the slab's nearest atoms follow.", "cell_ang": [[12.857, 0.0, 0.0], [-2.052, 12.692, 0.0], [0.0, 0.0, 20.0]], "atoms": ["C1 0.00 0.00 0.00", "Si2 0.17 0.63 -1.72", "O3 1.47 1.61 -1.73", "Si4 -1.29 5.53 -2.79", "C5 5.31 2.64 -0.48", "Si6 9.12 -1.11 -2.23", "O7 6.32 0.73 -2.35", "O8 5.73 5.78 -2.81", "H 5.11 1.79 0.19", "H 6.22 3.12 -0.15", "H 4.49 3.35 -0.37", "H -0.81 -0.72 0.10", "H 0.93 -0.49 0.30", "H -0.19 0.82 0.70", "O -1.94 5.38 -4.25", "Si 6.77 4.62 -3.23", "Si 2.44 2.35 -2.79", "O 0.17 4.84 -2.76", "O -2.26 4.78 -1.73", "O 9.74 0.02 -3.21", "Si 6.16 -0.82 -2.79", "O -1.14 7.08 -2.35", "O 0.33 -0.57 -2.81", "O 7.63 -1.50 -2.75", "O 10.04 -2.44 -2.35", "Si 5.39 2.06 -2.23", "O -1.15 1.48 -2.16", "Si 5.57 6.98 -1.72", "C 9.03 -0.54 -0.48", "H 8.20 0.16 -0.36", "H 8.86 -1.39 0.19", "H 9.94 -0.03 -0.15"]}, "run_times": ["the ground state of a slab in VASP, in PBEsol and then r²SCAN and then HSE06, with its answer to a field (128 atoms): 958 s on 16 vCPUs (AMD EPYC).", "a core hole of a slab in VASP, in PBEsol and then r²SCAN and then HSE06, 10 runs (128 atoms): 502 to 925 s each on 16 vCPUs (AMD EPYC, Intel Xeon)."]}